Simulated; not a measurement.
{"formula": "MgPdPt4As", "space_group": "P4/mmm", "property": "orbital make-up of the electronic states", "method": {"name": "r²SCAN, with Löwdin's projections of the states", "program": "our DFT code", "known_error": "In our tests on 61 crystals, our DFT code and VASP agreed within 0.05 eV on a centre and 1 point on a share nine times in ten, but another choice of orbitals often changes a share by 10 to 60% of itself, and typically moves a centre by 0.1 eV, or by 0.3 for an early metal's d and 0.7 for a metal's p."}, "notes": ["Our DFT code projects the states on free atoms' orbitals, made orthogonal by Löwdin's method, and our own script averages over energy, so counts and shares are approximate.", "A shell's centre is the mean energy of the middle 80% of its filled states, over all its element's atoms, and its marks are the means around their 10% and 90% points. Its count includes its share of the bonds, so a formally empty shell has one too.", "Energies are from the Fermi level, and states are counted down to −12 eV, or −17 for As 4s and As 4p. A shell may have gaps between its marks, so its centre is a mean and needn't be a level. Weight in a distant band can pull a mark far out, and the centre too.", "Densities of states are of both spins, and are converged to about 5%, except beside narrow peaks and in dips. Those at the Fermi level are averaged over about 0.1 eV, so beside a steep edge they take in its tail.", "The rest of the states lies in shells that aren't named, such as most elements' outer s, or in no orbital, as between the atoms. Most metals' empty p shells aren't projected on, so their neighbours' counts and shares take in part of that weight.", "These states are calculated without spin–orbit coupling, which would split Pt 5d."], "values": {"filled_shells": {"Pd 4d": {"electrons_per_atom": 9.4, "centre_eV": -2.65, "lower_mark_eV": -4.7, "upper_mark_eV": -0.8}, "Pt 5d": {"electrons_per_atom": 9.0, "centre_eV": -3.11, "lower_mark_eV": -5.5, "upper_mark_eV": -1.0}, "As 4s": {"electrons_per_atom": 1.6, "centre_eV": -12.52, "lower_mark_eV": -13.6, "upper_mark_eV": -4.1}, "As 4p": {"electrons_per_atom": 3.4, "centre_eV": -5.51, "lower_mark_eV": -7.5, "upper_mark_eV": -1.1}}, "states_at_the_fermi_level_per_eV_per_atom": 0.31, "mean_states_per_eV_per_atom_in_ranges_from_the_fermi_level": {"−1.5 to 0 eV": 0.98, "−0.3 to 0 eV": 0.5, "0 to 0.3 eV": 0.23, "0 to 1.5 eV": 0.25}, "shares_at_the_fermi_level_percent": {"Pt 5d": 58, "Pd 4d": 13, "As 4p": 9, "As 4s": 1, "the rest": 19}, "states_at_the_fermi_level_per_eV_per_atom_of_its_element": {"Pd 4d": 0.29, "Pt 5d": 0.31, "As 4s": 0.032, "As 4p": 0.18}}, "structure": {"cell": {"a": 3.944, "c": 7.129}, "sites": [["Mg", "1a", 0, 0, 0], ["Pd", "1c", 0.5, 0.5, 0], ["Pt", "4i", 0, 0.5, 0.2802], ["As", "1d", 0.5, 0.5, 0.5]], "relaxed_in": "r²SCAN", "starting_structure": "a calculated one from the Open Quantum Materials Database"}, "ground_state": {"method": "r²SCAN", "program": "our DFT code", "energy_above_hull_meV_per_atom": 7, "magnetic_order": "none"}, "notes_on_the_results": {"notes": ["Within 1.5 eV of the Fermi level the density of states, per eV and atom and averaged over about 0.1 eV, is highest (1.88) at the lower end of that range. Within 1.5 eV of the Fermi level it is lowest (0.13) at +0.65 eV."]}, "run_times": {"this_property": ["Our DFT code, r²SCAN single point with density of states (7 atoms, 405 k-points, 2,601-point k-mesh for the density of states): 38 s on 4 vCPUs (AMD EPYC)."]}}